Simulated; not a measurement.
{"title": "The residual resistivity of Ni2Al3 (D513) with vacancies on sites of Ni, 12.0 for each 100 of all its sites, which is 30% of its Ni sites", "composition, at.%": {"Al": 68.2, "Ni": 31.8}, "the perfect crystal": "Ni2Al3 (D513), P-3m1 (164)", "series": ["The residual resistivity of Ni2Al3 (D513) with vacancies on sites of Ni", "The residual resistivity of Ni2Al3 (D513) with defects, about 12 for each 100 of all the crystal's sites", "The residual resistivity of aluminides with vacancies on sites of the other element, about 12 for each 100 of all the crystal's sites"], "method": "The Kubo–Greenwood formula, summed by our own script on the levels and velocities of plane-wave PAW DFT in VASP 6.6.1, in r²SCAN, PBEsol and LDA, all on structures that PBEsol relaxed at 400 eV on 2×2×2 k-points. Each method has one self-consistent run on each cell, on 8 other inequivalent k-points, at 400 eV, with a Gaussian smearing of 0.1 eV and the PBE PAW datasets Al and Ni. These cells have no spin, since PBEsol, begun with parallel moments, had kept none over 0.15 μB by the end of its relaxation, though its iterations can lose weak ones. A periodic cell conducts perfectly by itself, so each one's conductivity, as a mean over directions, was summed with an added scattering rate η of 0.1 to 0.5 eV (a Lorentzian's half width), and fitted to 1/(ρ + aη) + cη. The result is the cells' mean ρ, and the extrapolation is our own. The atoms are at rest, so it leaves out phonons, as well as grain boundaries, surfaces, spin–orbit coupling and localisation beyond the cell.", "structures found by": "Three supercells of different shapes each had 120 Al and 80 Ni sites. In each, 24 random Ni atoms were taken out. Each cell was shaken and relaxed on the learned potential PET-MAD, and PBEsol then relaxed its atoms and its cell. The disorder is frozen in, and wasn't annealed. We didn't calculate whether the crystal would hold so much, or would hold it in this form, so a real film may instead have other defects, clusters or a second phase.", "our tests": "We compared about 680 of our results with about 3 defects for each 100 sites, in PBEsol, with the dilute limit by another method and program, which they needn't match exactly. In hosts with ample carriers, about 530 defects with no spin gave a median of 0.99 times that limit, with four fifths between 0.78 and 1.22 times, and all between 0.3 and 2.5. Another 70 weak scatterers, whose limit is under 5 µΩ·cm, gave 0.8 to 2.3 times, and 34 that were run with spin 0.2 to 1.9. In semimetals and other hosts with few carriers, 46 gave 0.1 to 3.3 times. That leaves out the cases that we call unresolved and ten whose guests lay in another place, and no larger amount was compared. The functionals share these errors, so their spread is no bound on them.", "lab check": "This method narrowly passed its lab check on crystals. r²SCAN (or PBEsol, for three with moments) was off by a factor of 1.32 on average, where our limit for passing is 1.35, against the measured residual resistivities of 21 crystals with 2 to 26% of vacancies or solutes. It gave 0.6 to 1.3 times the measured value, but 3.5 times for one nitride whose perfect crystal is unstable. It put in the right order all ten pairs that differ only in amount, and whose measured values differ by over 20%. None had interstitials or exchanged atoms, and none was of NiAl, TiN, Ru, Mo, Rh or Ir.", "results": {"r²SCAN": {"the residual resistivity, in µΩ·cm": 54.8, "the same from each cell alone, µΩ·cm": [56.1, 48.2, 60.3], "the same from η of 0.2 to 0.6 eV, µΩ·cm": 58.7, "the same for the perfect crystal, which should give zero, µΩ·cm": 0.9, "states at the Fermi level, per eV and atom": 0.31, "the perfect crystal's states there": 0.25}, "PBEsol": {"the residual resistivity, in µΩ·cm": 49.2, "the same from each cell alone, µΩ·cm": [50.2, 43.9, 53.6], "the same from η of 0.2 to 0.6 eV, µΩ·cm": 52.8, "the same for the perfect crystal, which should give zero, µΩ·cm": 1.0, "states at the Fermi level, per eV and atom": 0.34, "the perfect crystal's states there": 0.28}, "LDA": {"the residual resistivity, in µΩ·cm": 48.4, "the same from each cell alone, µΩ·cm": [49.5, 43.1, 52.7], "the same from η of 0.2 to 0.6 eV, µΩ·cm": 52.1, "the same for the perfect crystal, which should give zero, µΩ·cm": 1.0, "states at the Fermi level, per eV and atom": 0.34, "the perfect crystal's states there": 0.28}}, "the methods' range, as % of their mean": 13, "the resistivity over the number of defects for each 100 of all the sites, µΩ·cm": {"r²SCAN": 4.6, "PBEsol": 4.1, "LDA": 4.0}, "each element's rough share of the states at the Fermi level within the atoms' spheres, in r²SCAN, %": {"Al": 26, "Ni": 74}, "the relaxed cells, in PBEsol": {"density, g/cm³": 4.13, "the perfect crystal's density, g/cm³": 4.89, "swelling over the perfect crystal with as many sites, % by volume (unsure by 0.5 points or more)": -2.4, "the largest principal strain of any cell against the perfect crystal, at equal volumes, % (unsure by up to 2 points)": 0.3, "rms move of the atoms from their sites, Å": 0.1, "shortest and typical distance from an atom of the first element to the nearest of the second, Å": {"Ni–Ni": [2.57, 2.67], "Ni–Al": [2.33, 2.39], "Al–Al": [2.6, 2.7]}}, "the first cell": {"vectors, Å": [[-5.926, 10.297, 4.834], [11.898, 6.892, -0.003], [-1.963, 3.417, -14.454]], "atoms, Å": [["Al", -7.81, 13.72, -9.63], ["Al", -1.93, 5.7, -11.28], ["Al", 0.01, 4.57, -12.89], ["Al", -1.96, 3.48, -9.65], ["Al", -1.96, 5.72, -6.45], ["Al", 0.04, 4.56, -8.02], ["Al", 9.87, 10.39, -4.79], ["Al", -2.01, 5.71, -1.7], ["Al", 0.05, 4.58, -3.14], ["Al", 9.83, 10.28, -0.01], ["Al", -3.88, 9.14, -11.29], ["Al", -1.94, 7.97, -12.77], ["Al", -3.89, 6.88, -9.64], ["Al", -3.97, 9.14, -6.49], ["Al", -1.92, 8.02, -7.97], ["Al", 7.94, 13.71, -4.76], ["Al", -3.99, 9.15, -1.67], ["Al", -1.94, 8.08, -3.1], ["Al", -3.94, 6.88, 0.06], ["Al", -3.94, 9.07, 3.15], ["Al", -1.95, 7.99, 1.71], ["Al", 5.99, 17.1, -9.58], ["Al", -5.93, 12.53, -6.51], ["Al", -3.88, 11.41, -7.92], ["Al", 5.98, 17.14, -4.73], ["Al", -0.02, 2.28, -6.51], ["Al", -3.93, 11.46, -3.1], ["Al", 5.96, 17.21, 0.04], ["Al", -0.05, 2.29, -1.7], ["Al", -3.94, 11.46, 1.74], ["Al", 2.04, 3.47, -4.89], ["Al", 2.0, 5.72, -1.67], ["Al", 3.88, 4.55, -3.19], ["Al", 1.98, 3.38, -0.03], ["Al", 0.01, 9.12, -11.24], ["Al", 1.98, 8.02, -12.75], ["Al", -0.06, 6.84, -9.62], ["Al", 0.01, 9.16, -6.51], ["Al", 2.03, 8.05, -7.96], ["Al", -0.06, 6.84, -4.83], ["Al", 0.03, 9.2, -1.66], ["Al", 1.94, 7.98, -3.13], ["Al", 0.01, 6.86, -0.01], ["Al", 0.0, 9.17, 3.15], ["Al", 2.04, 8.01, 1.75], ["Al", -1.81, 10.25, -9.65], ["Al", -1.94, 12.58, -6.49], ["Al", 0.05, 11.43, -7.98], ["Al", -1.93, 10.33, -4.83], ["Al", -1.94, 12.54, -1.68], ["Al", 0.05, 11.44, -3.12], ["Al", -1.95, 10.29, 0.02], ["Al", -1.91, 12.59, 3.15], ["Al", 0.03, 11.45, 1.72], ["Al", -3.95, 13.72, -9.59], ["Al", 2.01, 5.74, -11.32], ["Al", -1.92, 14.84, -7.91], ["Al", -3.98, 13.78, -4.8], ["Al", 1.93, 5.75, -6.52], ["Al", -1.93, 14.9, -3.08], ["Al", 4.05, 6.89, -14.38], ["Al", 3.97, 9.05, -11.29], ["Al", 5.97, 8.03, -12.86], ["Al", 4.04, 6.9, -9.63], ["Al", 3.99, 9.17, -6.32], ["Al", 5.85, 8.1, -7.94], ["Al", 4.07, 6.82, -4.81], ["Al", 3.97, 9.17, -1.69], ["Al", 5.97, 8.04, -3.2], ["Al", 3.95, 6.85, 0.0], ["Al", 2.06, 12.66, -11.25], ["Al", 4.0, 11.39, -12.71], ["Al", 2.05, 10.34, -9.62], ["Al", 2.06, 12.63, -6.52], ["Al", 4.06, 11.38, -7.98], ["Al", 2.08, 10.28, -4.81], ["Al", 1.97, 12.67, -1.65], ["Al", 4.02, 11.44, -3.11], ["Al", 2.04, 10.33, 0.06], ["Al", 2.06, 12.56, 3.15], ["Al", 4.0, 11.45, 1.49], ["Al", 0.13, 13.63, -9.66], ["Al", -0.01, 16.08, -6.46], ["Al", 1.99, 14.88, -8.0], ["Al", 0.1, 13.82, -4.84], ["Al", 6.04, 5.71, -6.49], ["Al", 2.02, 14.89, -3.24], ["Al", -0.03, 13.87, 0.04], ["Al", 5.92, 5.7, -1.75], ["Al", 1.99, 14.92, 1.59], ["Al", 7.84, 6.83, -4.86], ["Al", 7.92, 9.15, -1.6], ["Al", 9.88, 8.04, -3.13], ["Al", 7.92, 6.85, -0.05], ["Al", 5.95, 12.65, -11.31], ["Al", 8.0, 11.44, -12.76], ["Al", 5.84, 10.34, -9.76], ["Al", 5.94, 12.72, -6.49], ["Al", 7.98, 11.47, -7.92], ["Al", 6.02, 10.32, -4.89], ["Al", 6.01, 12.67, -1.69], ["Al", 7.9, 11.38, -3.15], ["Al", 5.99, 10.27, -0.01], ["Al", 5.9, 12.57, 3.17], ["Al", 7.95, 11.47, 1.73], ["Al", 3.99, 13.7, -9.62], ["Al", 4.04, 16.0, -6.49], ["Al", 6.0, 14.87, -8.12], ["Al", 4.0, 13.82, -4.79], ["Al", 4.02, 16.05, -1.68], ["Al", 5.97, 14.91, -3.21], ["Al", 3.93, 13.74, 0.0], ["Al", 4.03, 16.03, 3.13], ["Al", 5.97, 14.87, 1.7], ["Al", 1.94, 17.16, -9.61], ["Al", 7.94, 9.16, -11.33], ["Al", 3.97, 18.31, -7.92], ["Al", 1.94, 17.14, -4.8], ["Al", 7.91, 9.13, -6.5], ["Al", 3.97, 18.36, -3.11], ["Ni", -0.04, 2.3, 0.71], ["Ni", 0.0, 4.56, -5.55], ["Ni", -0.01, 4.56, -0.73], ["Ni", -1.97, 5.68, 0.75], ["Ni", -3.86, 9.12, -8.91], ["Ni", -2.02, 8.0, -5.53], ["Ni", -3.9, 9.15, -4.1], ["Ni", -1.97, 8.0, -0.7], ["Ni", -3.95, 9.17, 0.75], ["Ni", -3.89, 11.39, -10.31], ["Ni", -5.89, 12.53, -8.9], ["Ni", -3.96, 11.46, -5.5], ["Ni", -5.94, 12.6, -4.1], ["Ni", -3.94, 11.46, -0.68], ["Ni", 0.0, 2.32, -4.11], ["Ni", 1.98, 5.76, -4.12], ["Ni", 3.99, 4.55, -0.73], ["Ni", 1.98, 5.72, 0.74], ["Ni", 1.96, 8.01, -10.33], ["Ni", 2.02, 8.0, -5.56], ["Ni", 0.05, 9.15, -4.1], ["Ni", 2.02, 8.05, -0.71], ["Ni", 0.05, 9.14, 0.75], ["Ni", -1.9, 12.56, -8.91], ["Ni", 0.08, 11.48, -5.54], ["Ni", -1.92, 12.64, -4.08], ["Ni", 0.05, 11.5, -0.68], ["Ni", -1.95, 12.59, 0.73], ["Ni", -1.92, 14.87, -10.32], ["Ni", 2.02, 5.72, -13.73], ["Ni", -1.95, 14.87, -5.51], ["Ni", 2.05, 5.78, -8.91], ["Ni", 5.93, 5.77, 0.71], ["Ni", 5.98, 8.05, -10.36], ["Ni", 5.92, 7.99, -0.76], ["Ni", 4.02, 9.12, 0.76], ["Ni", 4.02, 11.52, -5.54], ["Ni", 2.04, 12.57, -4.06], ["Ni", 1.96, 12.63, 0.75], ["Ni", 0.04, 15.94, -8.92], ["Ni", 7.91, 9.15, -4.11], ["Ni", 9.93, 7.99, -0.71], ["Ni", 7.93, 11.51, -10.36], ["Ni", 6.0, 12.55, -8.87], ["Ni", 5.97, 12.58, -4.08], ["Ni", 7.91, 11.49, -0.71], ["Ni", 5.99, 12.57, 0.74], ["Ni", 3.96, 16.01, -8.89], ["Ni", 3.94, 16.08, -4.07], ["Ni", 5.93, 14.88, -0.69], ["Ni", 3.96, 16.05, 0.73], ["Ni", 3.99, 18.27, -10.32], ["Ni", 7.96, 9.19, -13.76], ["Ni", 4.0, 18.3, -5.5], ["Ni", 7.88, 9.2, -8.9], ["Ni", 9.86, 8.04, -5.52]]}, "run_times": ["relaxations with the learned potential PET-MAD, and not DFT, 4 runs (176 to 200 atoms): 23 to 92 s each on 4 vCPUs (Intel Xeon).", "PBEsol test for moments, in VASP, 4 runs (176 to 200 atoms): 832 to 1,287 s each on 32 vCPUs (AMD EPYC, Intel Xeon).", "PBEsol relaxation, in VASP, 7 runs (176 to 200 atoms): 1,099 to 3,108 s each on 32 vCPUs (AMD EPYC, Intel Xeon).", "r²SCAN single point with optical matrix elements, in VASP, 6 runs (176 to 200 atoms): 1,594 to 3,762 s each on 32 vCPUs (AMD EPYC, Intel Xeon).", "PBEsol single point with optical matrix elements, in VASP, 6 runs (176 to 200 atoms): 847 to 2,017 s each on 32 vCPUs (AMD EPYC, Intel Xeon).", "LDA single point with optical matrix elements, in VASP, 6 runs (176 to 200 atoms): 884 to 1,660 s each on 32 vCPUs (AMD EPYC, Intel Xeon)."]}